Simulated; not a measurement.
{"series": "The ions of HfClₙ(NMe2)2, in the gas", "what_changes": "the number of Cl ligands, n", "about": "These values are gathered from the members' own records, and the series may have further members that aren't given here. A pair of members is compared in the methods that have both. The methods disagree on it if two put it in opposite orders, each by more than any stated margin, and it's otherwise too close to tell if one is within that margin. Signs are counted likewise. A percentage is null where the mean size is within the margin. Agreement between methods doesn't show that they're right.", "quantities": [{"quantity": "the vertical ionisation energy, in eV", "methods_and_checks": ["Single points in PySCF, in a triple-zeta basis with diffuse functions (quadruple zeta for CCSD(T)), on ωB97X-D3(BJ) structures, with a shared spin–orbit shift and, unless the value is vertical, zero-point energy. A member may never have been made. The check that follows covers only the members that are marked as within it. On 24 measured vertical ionisation energies of transition metals' compounds (d⁰ and d¹⁰ halides and oxides, metallocenes and two carbonyls), ωB97M-V is off by a mean of 0.22 eV (2.3%), which passes the limit of 5% that was set beforehand, as do its trends."], "members": [{"member": "Hf(NMe2)2", "ωB97M-V": 6.07, "PBE0-D3(BJ)": 5.8, "r²SCAN-D4": 5.65, "B2GP-PLYP-D3(BJ)": 5.89, "CCSD(T)": 6.1}, {"member": "HfCl(NMe2)2", "ωB97M-V": 6.15, "PBE0-D3(BJ)": 6.17, "r²SCAN-D4": 6.22, "B2GP-PLYP-D3(BJ)": 6.08}, {"member": "HfCl2(NMe2)2", "ωB97M-V": 8.53, "PBE0-D3(BJ)": 8.34, "r²SCAN-D4": 8.09, "B2GP-PLYP-D3(BJ)": 8.53}], "agreement": {"margin": 0.05, "all methods": {"on_each_member's_sign": {"agree": 3, "disagree": 0}, "on_each_pair's_order": {"agree": 3, "disagree": 0}}, "PBE0-D3(BJ) against ωB97M-V": {"on_each_member's_sign": {"agree": 3, "disagree": 0}, "on_each_pair's_order": {"agree": 3, "disagree": 0}, "mean_difference": -0.147, "mean_absolute_difference_as_percent_of_the_mean_size": 2.3, "mean_absolute_difference_in_changes_between_members_as_percent_of_their_mean_size": 11.8}, "r²SCAN-D4 against ωB97M-V": {"on_each_member's_sign": {"agree": 3, "disagree": 0}, "on_each_pair's_order": {"agree": 3, "disagree": 0}, "mean_difference": -0.263, "mean_absolute_difference_as_percent_of_the_mean_size": 4.5, "mean_absolute_difference_in_changes_between_members_as_percent_of_their_mean_size": 20.7}, "B2GP-PLYP-D3(BJ) against ωB97M-V": {"on_each_member's_sign": {"agree": 3, "disagree": 0}, "on_each_pair's_order": {"agree": 3, "disagree": 0}, "mean_difference": -0.0833, "mean_absolute_difference_as_percent_of_the_mean_size": 1.2, "mean_absolute_difference_in_changes_between_members_as_percent_of_their_mean_size": 7.3}}}, {"quantity": "the adiabatic ionisation energy, in eV", "methods_and_checks": ["Single points in PySCF, in a triple-zeta basis with diffuse functions (quadruple zeta for CCSD(T)), on ωB97X-D3(BJ) structures, with a shared spin–orbit shift and, unless the value is vertical, zero-point energy. A member may never have been made. Each ion has the lowest form that any start reached. Other isomers weren't searched for, and may lie lower. The check that follows covers only the members that are marked as within it. On 23 measured adiabatic ionisation energies of transition metals' compounds (small oxides, carbonyls, Cp compounds and three monofluorides), ωB97M-V is off by a mean of 0.22 eV (2.9%), which passes the limit of 5% that was set beforehand, as do its trends."], "members": [{"member": "Hf(NMe2)2", "ωB97M-V": 5.87, "PBE0-D3(BJ)": 5.61, "r²SCAN-D4": 5.44, "B2GP-PLYP-D3(BJ)": 5.72, "CCSD(T)": 5.95}, {"member": "HfCl(NMe2)2", "ωB97M-V": 5.97, "PBE0-D3(BJ)": 5.97, "r²SCAN-D4": 5.99, "B2GP-PLYP-D3(BJ)": 5.91}, {"member": "HfCl2(NMe2)2", "ωB97M-V": 7.9, "PBE0-D3(BJ)": 7.65, "r²SCAN-D4": 7.51, "B2GP-PLYP-D3(BJ)": 7.85}], "agreement": {"margin": 0.05, "all methods": {"on_each_member's_sign": {"agree": 3, "disagree": 0}, "on_each_pair's_order": {"agree": 3, "disagree": 0}}, "PBE0-D3(BJ) against ωB97M-V": {"on_each_member's_sign": {"agree": 3, "disagree": 0}, "on_each_pair's_order": {"agree": 3, "disagree": 0}, "mean_difference": -0.17, "mean_absolute_difference_as_percent_of_the_mean_size": 2.6, "mean_absolute_difference_in_changes_between_members_as_percent_of_their_mean_size": 12.8}, "r²SCAN-D4 against ωB97M-V": {"on_each_member's_sign": {"agree": 3, "disagree": 0}, "on_each_pair's_order": {"agree": 3, "disagree": 0}, "mean_difference": -0.267, "mean_absolute_difference_as_percent_of_the_mean_size": 4.3, "mean_absolute_difference_in_changes_between_members_as_percent_of_their_mean_size": 22.2}, "B2GP-PLYP-D3(BJ) against ωB97M-V": {"on_each_member's_sign": {"agree": 3, "disagree": 0}, "on_each_pair's_order": {"agree": 3, "disagree": 0}, "mean_difference": -0.0867, "mean_absolute_difference_as_percent_of_the_mean_size": 1.3, "mean_absolute_difference_in_changes_between_members_as_percent_of_their_mean_size": 4.9}}}, {"quantity": "the adiabatic electron affinity, in eV", "methods_and_checks": ["Single points in PySCF, in a triple-zeta basis with diffuse functions (quadruple zeta for CCSD(T)), on ωB97X-D3(BJ) structures, with a shared spin–orbit shift and, unless the value is vertical, zero-point energy. A member may never have been made. Each ion has the lowest form that any start reached. Other isomers weren't searched for, and may lie lower. The check that follows covers only the members that are marked as within it. On 36 measured adiabatic electron affinities of transition metals' compounds (mostly oxides and carbonyls, with only two halides), ωB97M-V is off by a mean of 0.20 eV (9.8%), which passes the limit of 12% that was set beforehand, as do its trends."], "members": [{"member": "Hf(NMe2)2", "note": "In ωB97M-V the anion lies above the neutral and a free electron, so it's at best metastable. Hf(NMe2)2⁻ holds its electron so weakly that more diffuse functions might bind it markedly more.", "ωB97M-V": -0.09, "PBE0-D3(BJ)": 0.09, "r²SCAN-D4": 0.25, "B2GP-PLYP-D3(BJ)": -0.06, "CCSD(T)": -0.06}, {"member": "HfCl(NMe2)2", "ωB97M-V": 0.46, "PBE0-D3(BJ)": 0.35, "r²SCAN-D4": 0.3, "B2GP-PLYP-D3(BJ)": 0.48}, {"member": "HfCl2(NMe2)2", "ωB97M-V": 0.09, "PBE0-D3(BJ)": 0.14, "r²SCAN-D4": 0.18, "B2GP-PLYP-D3(BJ)": 0.01}], "agreement": {"margin": 0.05, "all methods": {"on_each_member's_sign": {"agree": 1, "disagree": 1, "too_close_to_tell": 1}, "on_each_pair's_order": {"agree": 1, "disagree": 1, "too_close_to_tell": 1}}, "PBE0-D3(BJ) against ωB97M-V": {"on_each_member's_sign": {"agree": 2, "disagree": 1}, "on_each_pair's_order": {"agree": 2, "disagree": 0, "too_close_to_tell": 1}, "mean_difference": 0.04, "mean_absolute_difference_as_percent_of_the_mean_size": 53.1, "mean_absolute_difference_in_changes_between_members_as_percent_of_their_mean_size": 52.7}, "r²SCAN-D4 against ωB97M-V": {"on_each_member's_sign": {"agree": 2, "disagree": 1}, "on_each_pair's_order": {"agree": 1, "disagree": 1, "too_close_to_tell": 1}, "mean_difference": 0.09, "mean_absolute_difference_as_percent_of_the_mean_size": 92.2, "mean_absolute_difference_in_changes_between_members_as_percent_of_their_mean_size": 90.9}, "B2GP-PLYP-D3(BJ) against ωB97M-V": {"on_each_member's_sign": {"agree": 2, "disagree": 0, "too_close_to_tell": 1}, "on_each_pair's_order": {"agree": 3, "disagree": 0}, "mean_difference": -0.01, "mean_absolute_difference_as_percent_of_the_mean_size": 20.3, "mean_absolute_difference_in_changes_between_members_as_percent_of_their_mean_size": 20.0}}}, {"quantity": "the peak of the total cross section for ionisation by electrons, in Å²", "methods_and_checks": ["The binary-encounter-Bethe (BEB) model, on PySCF's Hartree–Fock orbitals with its threshold moved to DFT's ionisation energy, or on G₀W₀'s levels from ωB97X-D3(BJ). Both have core potentials beyond Ne. On 1 measured peak cross section of a transition metal's compound, BEB on Hartree–Fock's levels is off by 0.30 Å² (2.0%), but that is too few to judge."], "members": [{"member": "Hf(NMe2)2", "BEB on Hartree–Fock's levels": 21.1, "BEB on G₀W₀'s levels": 24.0}, {"member": "HfCl(NMe2)2", "BEB on Hartree–Fock's levels": 22.9, "BEB on G₀W₀'s levels": 26.1}, {"member": "HfCl2(NMe2)2", "BEB on Hartree–Fock's levels": 24.8, "BEB on G₀W₀'s levels": 28.3}], "agreement": {"BEB on G₀W₀'s levels against BEB on Hartree–Fock's levels": {"on_each_member's_sign": {"agree": 3, "disagree": 0}, "on_each_pair's_order": {"agree": 3, "disagree": 0}, "mean_difference": 3.2, "mean_absolute_difference_as_percent_of_the_mean_size": 14.0, "mean_absolute_difference_in_changes_between_members_as_percent_of_their_mean_size": 16.2}}}, {"quantity": "the mean static electronic polarisability, in Å³", "methods_and_checks": ["ωB97M-V without its VV10 term, in PySCF, with all electrons in x2c-TZVPPall and diffuse functions. The polarisability is the electronic part alone, from the dipole in small static fields. The check that follows covers only the members that are marked as within it. On 16 measured polarisabilities (of hydrides, halides, three metallocenes and OsO4), ωB97M-V is off by a mean of 0.31 Å³ (3.6%), which passes the limit of 6% that was set beforehand, as do its trends."], "members": [{"member": "Hf(NMe2)2", "ωB97M-V": 22.2}, {"member": "HfCl(NMe2)2", "ωB97M-V": 20.2}, {"member": "HfCl2(NMe2)2", "ωB97M-V": 20.6}]}]}